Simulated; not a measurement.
{"series": "Cl atoms in place of O in amorphous Ga–Zn oxide (Ga:Zn = 1:5)", "what_changes": "the site, named by the metals about the O that was taken out", "about": "These values are gathered from the members' own records, and the series may have further members that aren't given here. A pair of members is compared in the methods that have both. The methods disagree on it if two put it in opposite orders, each by more than any stated margin, and it's otherwise too close to tell if one is within that margin. Signs are counted likewise. A percentage is null where the mean size is within the margin. Agreement between methods doesn't show that they're right.", "quantities": [{"quantity": "the level (+1/−1) from the conduction edge, in eV", "methods_and_checks": ["Plane-wave PAW DFT in our DFT code, in periodic amorphous cells of about 72 metal atoms that a learned potential quenched and r²SCAN relaxed. r²SCAN found the structures, and the hybrids are single points there. DD-PBE0 has 1/ε∞ of exact exchange, and HISS is a double range-separated hybrid. Each site is an O that was chosen at random, apart from its cell's others. \"HSE06, relaxed\" is no single point, but has each structure converged again in HSE06. At each charge DFT relaxed starting structures about the site. Where a first round of those gave a form of the wanted sort, with an even number of electrons, a learned potential proposed more. The lowest form of that sort was taken, which needn't be the lowest in the cell. Where hops were searched, it then settled, step by step, into any lower minimum that it reaches with its charge kept, either over less than 0.2 eV or, if that minimum is no hop away, by a way no higher than its lowest hop. The film wasn't annealed about it. At +1 it's the ion Cl⁻ at the chosen O's site, or within 2.5 Å of it. At −1, r²SCAN searched for a form that traps two further electrons on metals, of which one lies within 4.2 Å of that site or of the ion. Where there is none, or the level (+1/−1) lies over the conduction edge, it's a shallow donor as far as this search shows, and any such trap is at most metastable. Its starts had the ion at or beside its site, so that form and level are for an ion that has had no time to diffuse away. Parting into a neutral vacancy and a distant ion is often lower, and is estimated apart, where both were calculated. That adds the vacancy's formation energy to that of the added ion that is its cell's lowest in r²SCAN, with no interaction or barrier. Charge 0 wasn't searched, since all three traps of one electron that we tested gave it to the band in a larger cell. A formation energy has the Fermi level at the same method's conduction edge, counts Cl from ½Cl₂ and O from ½O₂ at rest, and has Kumagai and Oba's correction for a charge's images. A level (q/q′) is the Fermi level at which those charges' lowest forms tie. Unless they say otherwise, levels are counted from the same method's conduction edge in the perfect cell, with its atoms at rest, so a positive one is in the band. The valence edge is that cell's highest filled level, and a level under it means that the holes would rather be in the band. Two charges' forms may lie at different places, and what is calculated from both then includes the energy of that move. A site that has no such form, as one that traps nothing, has no value. At 30 sites of ten such defects in three compositions, r²SCAN's search was repeated with up to twice the starts and other random shakes. Of their 55 forms, 51 kept their energy within 0.05 eV. The other four differed by 0.3 to 0.5 eV (20 to 35% of r²SCAN's mean gap), two each way, so a search can miss a lower form. The two that fell were among the five traps beside F or Cl, so the level (+1/−1) may well be too high, there by 0.15 eV. In cells four times as large, relaxed again in r²SCAN at the lower cutoff and with no new search, 55 formation energies moved by 0.13 eV, and 39 levels by 0.12 (root mean squares; both about 9% of that gap). Those of charged added O, of two holes and of two trapped electrons moved by up to 0.5. At the same structures, 16 r²SCAN levels differed in VASP by 0.04 eV, and 47 formation energies by 0.08 (root mean squares; 3 and 6% of that gap). At 15 sites this defect's formation energy at +1 was higher there, by 0.13 eV (9%) on average, for a reason that we haven't traced. From each method's conduction edge, 27 two-electron levels of added O, and of N, F or Cl in an O's place, lay on average 0.60 eV higher in r²SCAN than in the RPA with G₀W₀'s edge, and 0.42 higher in HSE06 (20 and 14% of G₀W₀'s gap). DD-PBE0's and HISS's differed from the RPA's by 2 and 4% of it (root mean squares). No energy or level of this defect in an amorphous film was compared with a measurement, so those and their trends with composition are unchecked. In crystals, the enthalpies of making ZnCl₂, GaCl₃ and InCl₃ from their metals' oxides and Cl₂, with O₂ given off, were compared with measured ones, at 298 K and with r²SCAN's harmonic modes. HSE06's were 0.06 eV off for each Cl (a root mean square; 25% of these small enthalpies), within our bar of 0.2 eV, r²SCAN's 28%, DD-PBE0's 24% and HISS's 9%. HSE06's changes between metals were off by 12% of the measured changes, within our bar of 50%. None has dispersion, which would lower these open crystals, so errors may cancel there. HSE06's gap of amorphous InGaZnO₄ is 21% under measured ones, and DD-PBE0's and HISS's are 8 to 9% over."], "members": [{"member": "cell 1, site 86 (Ga2Zn)", "note": "A form of it settled lower while its hops were searched.", "r²SCAN": 0.74, "HSE06": 0.47, "DD-PBE0": 0.03, "HISS": 0.18, "HSE06, relaxed": 0.46}, {"member": "cell 2, site 108 (Zn4)", "note": "A form of it settled lower while its hops were searched. One of its forms is shallow in r²SCAN.", "DD-PBE0": 0.26, "HISS": 0.44}, {"member": "cell 3, site 84 (Ga2Zn)", "note": "Its charges' forms lie 3.8 Å apart.", "r²SCAN": 0.05, "HSE06": -0.21, "DD-PBE0": -0.65, "HISS": -0.53, "HSE06, relaxed": -0.22}, {"member": "cell 4, site 130 (GaZn3)", "note": "Its charges' forms lie 2.2 Å apart.", "r²SCAN": 0.21, "HSE06": -0.05, "DD-PBE0": -0.48, "HISS": -0.29, "HSE06, relaxed": -0.08}, {"member": "cell 5, site 117 (Zn4)", "note": "One of its forms is shallow in r²SCAN.", "HSE06": 0.53, "DD-PBE0": 0.11, "HISS": 0.28, "HSE06, relaxed": 0.52}, {"member": "cell 6, site 100 (GaZn2)", "note": "Its defect led to a lower form of the cell. One of its forms is shallow in r²SCAN.", "r²SCAN": 1.0, "HSE06": 0.78, "DD-PBE0": 0.36, "HISS": 0.56, "HSE06, relaxed": 0.77}, {"member": "cell 7, site 147 (Zn4)", "note": "One of its forms is shallow in r²SCAN.", "HSE06": 1.0, "DD-PBE0": 0.59, "HISS": 0.79, "HSE06, relaxed": 0.97}]}, {"quantity": "the formation energy at charge +1, in eV"}, {"quantity": "the formation energy at charge −1, in eV"}, {"quantity": "the Fermi level at which the ion at charge +1 would take two electrons and part into a neutral vacancy and a distant ion, from the conduction edge, in eV"}, {"quantity": "the energy of filling the same site's vacancy from ½Cl₂, from charge 0 to +1, with electrons at the conduction edge, in eV"}, {"quantity": "the energy of filling the same site's vacancy from ½Cl₂, from charge +2 to +1, with electrons at the conduction edge, in eV"}, {"quantity": "the barrier of the lowest hop found at charge +1 (Cl moves to another place), in eV"}]}